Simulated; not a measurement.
{"series": "exchange with a surface group, as the face changes (reaction: SiH₂Cl₂(g) + H* → SiH₂Cl* + HCl(g); crystal: InN; cover of the other sites: H)", "what_changes": "the face", "about": "These values are gathered from the members' own records, and the series may have further members that aren't given here. A pair of members is compared in the methods that have both. The methods disagree on it if two put it in opposite orders, each by more than any stated margin, and it's otherwise too close to tell if one is within that margin. Signs are counted likewise. A percentage is null where the mean size is within the margin. Agreement between methods doesn't show that they're right.", "quantities": [{"quantity": "the adsorption energy, in eV", "methods_and_checks": ["Plane-wave PAW DFT on slabs in the DFT code, with no zero-point terms. A learned potential proposed the structures, r²SCAN+rVV10 converged them, and any other method is a single point on those. This sort of step hasn't been checked against measurements. Where 17 of our saddles' energies from the gas were set against experiments, mostly for small molecules on silicon and metals, r²SCAN+rVV10 was off by 0.38 eV on average (70% of their mean size), and too low in 16. On the same structures the error was 0.30 eV (55%) in rev-vdW-DF2, 0.28 eV (51%) in RPBE. RPBE has no dispersion term, so can put a state that dispersion binds, as it does a large adsorbed molecule, far too high. The methods' agreement is therefore also counted without it."], "members": [{"member": "(0001), at a surface In atom, with one top atom in four uncovered", "note": "Its own record lists a doubt. Its largest rise ends at a product far above its lowest. Its barrier is out of a deeper well, in which a ligand has passed to the surface.", "r²SCAN+rVV10": -0.66, "HSE06-D3(BJ)": -0.79, "rev-vdW-DF2": -0.55, "RPBE": 0.05, "ωB97M-V": -0.76}, {"member": "(0001)-2×2 with N adatoms, at a surface N adatom", "r²SCAN+rVV10": -0.48, "HSE06-D3(BJ)": -0.62, "rev-vdW-DF2": -0.35, "RPBE": 0.4}], "agreement": {"margin": 0.03, "all methods but RPBE": {"on_each_member's_sign": {"agree": 2, "disagree": 0}, "on_each_pair's_order": {"agree": 1, "disagree": 0}}, "all methods": {"on_each_member's_sign": {"agree": 0, "disagree": 2}, "on_each_pair's_order": {"agree": 1, "disagree": 0}}, "HSE06-D3(BJ) against r²SCAN+rVV10": {"on_each_member's_sign": {"agree": 2, "disagree": 0}, "on_each_pair's_order": {"agree": 1, "disagree": 0}, "mean_difference": -0.135, "mean_absolute_difference_as_percent_of_the_mean_size": 23.7, "mean_absolute_difference_in_changes_between_members_as_percent_of_their_mean_size": 5.6}, "rev-vdW-DF2 against r²SCAN+rVV10": {"on_each_member's_sign": {"agree": 2, "disagree": 0}, "on_each_pair's_order": {"agree": 1, "disagree": 0}, "mean_difference": 0.12, "mean_absolute_difference_as_percent_of_the_mean_size": 21.1, "mean_absolute_difference_in_changes_between_members_as_percent_of_their_mean_size": 11.1}, "RPBE against r²SCAN+rVV10": {"on_each_member's_sign": {"agree": 0, "disagree": 2}, "on_each_pair's_order": {"agree": 1, "disagree": 0}, "mean_difference": 0.795, "mean_absolute_difference_as_percent_of_the_mean_size": 139.5, "mean_absolute_difference_in_changes_between_members_as_percent_of_their_mean_size": 94.4}}}, {"quantity": "the reaction energy, in eV", "methods_and_checks": ["Plane-wave PAW DFT on slabs in the DFT code, with no zero-point terms. A learned potential proposed the structures, r²SCAN+rVV10 converged them, and any other method is a single point on those. This sort of step hasn't been checked against measurements. Where 17 of our saddles' energies from the gas were set against experiments, mostly for small molecules on silicon and metals, r²SCAN+rVV10 was off by 0.38 eV on average (70% of their mean size), and too low in 16. On the same structures the error was 0.30 eV (55%) in rev-vdW-DF2, 0.28 eV (51%) in RPBE. RPBE has no dispersion term, so can put a state that dispersion binds, as it does a large adsorbed molecule, far too high. The methods' agreement is therefore also counted without it."], "members": [{"member": "(0001), at a surface In atom, with one top atom in four uncovered", "note": "Its own record lists a doubt. Its largest rise ends at a product far above its lowest. Its barrier is out of a deeper well, in which a ligand has passed to the surface.", "r²SCAN+rVV10": 0.02, "HSE06-D3(BJ)": -0.2, "rev-vdW-DF2": 0.05, "RPBE": 0.51, "ωB97M-V": -0.08}, {"member": "(0001)-2×2 with N adatoms, at a surface N adatom", "r²SCAN+rVV10": -0.22, "HSE06-D3(BJ)": -0.39, "rev-vdW-DF2": -0.11, "RPBE": 0.3}], "agreement": {"margin": 0.03, "all methods but RPBE": {"on_each_member's_sign": {"agree": 1, "disagree": 1}, "on_each_pair's_order": {"agree": 1, "disagree": 0}}, "all methods": {"on_each_member's_sign": {"agree": 0, "disagree": 2}, "on_each_pair's_order": {"agree": 1, "disagree": 0}}, "HSE06-D3(BJ) against r²SCAN+rVV10": {"on_each_member's_sign": {"agree": 1, "disagree": 0, "too_close_to_tell": 1}, "on_each_pair's_order": {"agree": 1, "disagree": 0}, "mean_difference": -0.195, "mean_absolute_difference_as_percent_of_the_mean_size": 162.5, "mean_absolute_difference_in_changes_between_members_as_percent_of_their_mean_size": 20.8}, "rev-vdW-DF2 against r²SCAN+rVV10": {"on_each_member's_sign": {"agree": 1, "disagree": 0, "too_close_to_tell": 1}, "on_each_pair's_order": {"agree": 1, "disagree": 0}, "mean_difference": 0.07, "mean_absolute_difference_as_percent_of_the_mean_size": 58.3, "mean_absolute_difference_in_changes_between_members_as_percent_of_their_mean_size": 33.3}, "RPBE against r²SCAN+rVV10": {"on_each_member's_sign": {"agree": 0, "disagree": 1, "too_close_to_tell": 1}, "on_each_pair's_order": {"agree": 1, "disagree": 0}, "mean_difference": 0.505, "mean_absolute_difference_as_percent_of_the_mean_size": 420.8, "mean_absolute_difference_in_changes_between_members_as_percent_of_their_mean_size": 12.5}}}]}